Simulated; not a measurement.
{"formula": "TiNb3Sn2B2", "space_group": "P3m1", "property": "optical response and colour of a metal", "method": {"name": "r²SCAN", "program": "our DFT code", "known_error": "In our tests on 21 metals, its reflectance near 633 nm missed the measured one by 4 percentage points in the median, but by 19 to 28 in copper, TiN and AuAl₂, and in an earlier test by 38 in VN."}, "notes": ["The spectrum is that of independent particles, without local fields or spin–orbit coupling. The free electrons' damping isn't calculated, but taken as 0.1 eV. The transitions between bands are smeared by 0.1 eV, and their lifetimes, which would smooth peaks and dips, are left out.", "A reflectance is a flat surface's at normal incidence, and the colour is that of its mirror reflection in daylight. They and ε are means over polarisations. The film is free-standing and has that mean ε, and the sunlight is AM1.5G. The sphere is far smaller than the wavelength, and a value for a range is a mean over photon energy. The dip is the lowest clear local minimum from 390 to 750 nm, and its place is only rough.", "The lowest plasmon is taken as the first energy at which ε₁ rises through zero with an ε₂ under 2, or under 5 if that zero is sharp. The strongest peak of energy loss can lie far higher. Over 8 eV ε₁ often grazes zero, so the plasmon can be many eV wide, and another zero could have counted. Its energy hasn't been tested against measurement."], "values": {"unscreened_plasma_energy_of_free_electrons_eV": 4.07, "least_unscreened_plasma_energy_over_polarisations_eV": 3.19, "polarisation_of_plasmon_and_onset": "across c", "lowest_plasmon_eV": 18.77, "interband_onset_eV": null, "reflectance_percent": {"450 nm": 49, "550 nm": 47, "633 nm": 44, "650 nm": 44}, "permittivity_at_633_nm": {"ε1": 9.3, "ε2": 16}, "dip_in_reflectance": {"wavelength_nm": 670, "reflectance_percent": 44}, "interband_ε2": {"0.5 eV": 33, "0.75 eV": 33, "1 eV": 29, "1.25 eV": 23, "1.5 eV": 18, "2 eV": 16, "3 eV": 18, "5 eV": 14}, "colour_CIELAB": {"L*": 74, "a*": -1, "b*": -2, "C*": 3}, "sunlight_absorbed_by_an_opaque_piece_percent": 48, "daylight_through_a_10_nm_film_percent": 24, "width_of_hyperbolic_range_eV": 0.0, "absorption_of_a_small_sphere_in_water_um2_per_um3": {"400 to 700 nm": 10, "700 to 1350 nm": 6.2}, "mean_interband_ε2_from_800_to_2500_nm": 27}, "structure": {"cell": {"a": 3.274, "c": 14.012}, "sites": [["Ti", "1a", 0, 0, 0], ["Nb", "1a", 0, 0, 0.3259], ["Nb", "1b", "1/3", "2/3", 0.5024], ["Nb", "1b", "1/3", "2/3", 0.8293], ["Sn", "1a", 0, 0, 0.6655], ["Sn", "1b", "1/3", "2/3", 0.1621], ["B", "1c", "2/3", "1/3", 0.414], ["B", "1c", "2/3", "1/3", 0.9171]], "relaxed_in": "r²SCAN", "starting_structure": "a calculated one from the Open Quantum Materials Database"}, "ground_state": {"method": "r²SCAN", "program": "our DFT code", "energy_above_hull_meV_per_atom": 49, "magnetic_order": "none"}, "repeats": [{"of": "a metal's optical spectrum", "report": ["Where the record gives no value, any figure that this repeat has for it isn't a value either.", "Optical spectrum by independent particles, in VASP with r²SCAN, on the structure that r²SCAN relaxed in our DFT code, without local fields or spin–orbit coupling. It takes from our DFT code what the highest bands add to ε₁. The free electrons' damping isn't calculated, but taken as 0.1 eV. VASP smears the transitions by 0.25 eV, against 0.1 in our DFT code, so more of the lowest ones' absorption can show at 0.5 eV.", "The free electrons' plasma energy is 4.05 eV (4.5 across c and 3.0 along c). The plasmon is given for light polarised across c, where the crystal conducts best. That polarisation's ε₁ first rises through zero at 1.33 eV, but with an ε₂ of 22 that is too damped to count as a plasmon. The lowest zero that is sharp, or has little loss, is the plasmon at 18.77 eV.", "The transitions between bands give a mean ε₂ of 44 at 0.5 eV, 28 at 1 eV, 16 at 2 eV, 19 at 3 eV and 14 at 5 eV. For light polarised across c, their ε₂ is already over 1 at 0.3 eV, the lowest energy that is looked at, so no onset is given. A clear window, in which it stays under 1 just above the plasmon, is looked for only where the plasmon lies under 5 eV.", "At 633 nm (1.96 eV) the mean ε is 8.5 + 16i, which carries no surface plasmon at this wavelength, so that the quality −ε₁/ε₂ counts as 0, and a flat surface reflects 45%, as a mean over polarisations. By axis it reflects 47% across c and 43% along c, a contrast of 4 points.", "It reflects 49% at 450 nm, 47% at 550 nm and 45% at 650 nm, with a dip to 45% at 653 nm. In daylight that is a lightness L* of 74, with a* = −1 (red is positive and green negative) and b* = −2 (yellow is positive and blue negative), for a chroma of 2.", "An opaque piece absorbs 48% of sunlight (AM1.5G), and a free film 10 nm thick, with its ε averaged over directions, would pass 24% of daylight.", "A sphere of it in water, far smaller than the wavelength, has a cross-section for absorption, in μm² for each μm³, of 10 from 400 to 700 nm and 6.0 from 700 to 1350 nm, as means over photon energy. It has no strong, clear peak between 0.5 and 5 eV, but rises to 38 by 5 eV. The sphere's plasmon needs ε₁ near −3.5 and a small ε₂.", "From 800 to 2500 nm the transitions between bands give a mean ε₂ of 29. Within that range their ε₂ is 44 at 0.5 eV, 33 at 0.75 eV, 28 at 1 eV, 23 at 1.25 eV and 19 at 1.5 eV.", "From 4.33 eV to 4.90 eV, ε₁ is negative for one polarisation and positive for another, and that is the widest of several such stretches. But to count as hyperbolic it has to be larger in size than ε₂ in both, and no such range is 0.05 eV wide. Within that stretch it comes nearest at 4.58 eV, where ε is −2.4 + 16i across c and 1.8 + 15i along c.", "These values are from the mean of the spectra on several k-meshes, whose plasma energies are 3.9, 4.0 and 4.2 eV."]}], "notes_on_the_results": {"notes": ["The free electrons' plasma energy is 4.07 eV (4.4 across c and 3.2 along c). The plasmon is given for light polarised across c, where the crystal conducts best. That polarisation's ε₁ first rises through zero at 1.35 eV, but with an ε₂ of 20 that is too damped to count as a plasmon. The lowest zero that is sharp, or has little loss, is the plasmon at 18.77 eV.", "Up to 8 eV, the mean ε₂ of the transitions between bands has a local peak of 21 at 3.2 eV. For light polarised across c, the ε₂ of the transitions between bands is already over 1 at 0.3 eV, the lowest energy that is looked at, so no onset is given. A clear window, in which it stays under 1 just above the plasmon, is looked for only where the plasmon lies under 5 eV.", "At 633 nm, depending on the polarisation, it reflects 46% across c and 41% along c, a contrast of 5 points.", "The absorption of a small sphere of it in water has no strong, clear peak between 0.5 and 5 eV, but rises to 38 μm² per μm³ by 5 eV. The sphere's plasmon needs ε₁ near −3.5 and a small ε₂.", "From 0.74 eV to 1.34 eV, ε₁ is negative for one polarisation and positive for another, and that is the widest of several such stretches. But to count as hyperbolic it has to be larger in size than ε₂ in both, and no such range is 0.05 eV wide. Within that stretch it comes nearest at 0.92 eV, where ε is −4.6 + 34i across c and 4.2 + 29i along c."]}, "run_times": {"this_property": ["Our DFT code, r²SCAN single point with independent-particle optics (8 atoms, 441 k-points, 104 bands, k·p interpolation between the k-points): 58 s on 4 vCPUs (AMD EPYC)."]}}